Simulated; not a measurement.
{"formula": "PuNi4Cd", "space_group": "F-43m", "property": "optical response and colour of a metal", "method": {"name": "r²SCAN", "program": "dft", "known_error": "In our tests on 21 metals, its reflectance near 633 nm missed the measured one by 4 percentage points in the median, but by 19 to 28 in copper, TiN and AuAl₂, and in an earlier test by 38 in VN."}, "notes": ["The spectrum is that of independent particles, without local fields or spin–orbit coupling. The free electrons' damping isn't calculated, but taken as 0.1 eV. The transitions between bands are smeared by 0.1 eV, and their lifetimes, which would smooth peaks and dips, are left out.", "A reflectance is a flat surface's at normal incidence, and the colour is that of its mirror reflection in daylight. They and ε are means over polarisations. The film is free-standing and has that mean ε, and the sunlight is AM1.5G. The sphere is far smaller than the wavelength, and a value for a range is a mean over photon energy.", "The lowest plasmon is taken as the first energy at which ε₁ rises through zero with an ε₂ under 2, or under 5 if that zero is sharp. The strongest peak of energy loss can lie far higher. Over 8 eV ε₁ often grazes zero, so the plasmon can be many eV wide, and another zero could have counted. Its energy hasn't been tested against measurement.", "The remaining notes are on the crystal's structure and ground state.", "A partly filled 5f shell has several states in r²SCAN, and a calculation can end in one that is up to 0.1 eV per atom above the lowest, with another gap and another ranking of the magnetic orders. In our tests, r²SCAN's volumes for metals with moments on plutonium ran from 6% too small to 10% too large.", "The ground state's moments on plutonium are the spins alone, without the orbital moments that spin–orbit coupling brings. The real moments on plutonium, and their order, may be quite different, and in many such metals they vanish.", "DFT can miss strong correlation in the 5f bands of plutonium, so the real states at the Fermi level may be quite different.", "r²SCAN can give a metal moments that are too large, or that the real one lacks, and can choose the wrong order."], "caution": "Some of these results are doubtful; see the notes after them.", "values": {"unscreened_plasma_energy_of_free_electrons_eV": 2.16, "polarisation_of_plasmon_and_onset": "in the direction in which the crystal conducts best", "lowest_plasmon_eV": 9.6, "interband_onset_eV": null, "reflectance_percent": {"450 nm": 50, "550 nm": 56, "633 nm": 58, "650 nm": 58}, "permittivity_at_633_nm": {"ε1": -3.4, "ε2": 22}, "interband_ε2": {"0.5 eV": 78, "0.75 eV": 61, "1 eV": 53, "1.25 eV": 38, "1.5 eV": 29, "2 eV": 22, "3 eV": 12, "5 eV": 8.4}, "plasmonic_quality_−ε1/ε2_at_633_nm": 0.16, "colour_CIELAB": {"L*": 80, "a*": 1, "b*": 6, "C*": 6}, "sunlight_absorbed_by_an_opaque_piece_percent": 40, "daylight_through_a_10_nm_film_percent": 24, "width_of_hyperbolic_range_eV": null, "absorption_of_a_small_sphere_in_water_um2_per_um3": {"400 to 700 nm": 17, "700 to 1350 nm": 4.4}, "mean_interband_ε2_from_800_to_2500_nm": 50}, "structure": {"cell": {"a": 7}, "sites": [["Pu", "4a", 0, 0, 0], ["Ni", "16e", 0.6236, 0.6236, 0.6236], ["Cd", "4c", 0.25, 0.25, 0.25]], "relaxed_in": "r²SCAN", "starting_structure": "a calculated one from the Open Quantum Materials Database"}, "ground_state": {"method": "r²SCAN", "program": "dft", "energy_above_hull_meV_per_atom": 0, "magnetic_order": "ferrimagnetic"}, "notes_on_the_results": {"notes": ["The free electrons' plasma energy is 2.16 eV (2.5 at 55° from a, 2.0 at 35° from b and 2.0 at 45° from a). The plasmon is given for light polarised in the direction in which the crystal conducts best. That polarisation's ε₁ first rises through zero at 0.68 eV, but with an ε₂ of 58 that is too damped to count as a plasmon. The lowest zero that is sharp, or has little loss, is the plasmon at 9.60 eV.", "For light polarised in the direction in which the crystal conducts best, the ε₂ of the transitions between bands is already over 1 at 0.3 eV, the lowest energy that is looked at, so no onset is given. A clear window, in which it stays under 1 just above the plasmon, is looked for only where the plasmon lies under 5 eV.", "The absorption of a small sphere of it in water has no strong, clear peak between 0.5 and 5 eV, but rises to 61 μm² per μm³ by 5 eV. The sphere's plasmon needs ε₁ near −3.5 and a small ε₂.", "From 0.3 eV, the lowest energy that is looked at, to 0.67 eV, ε₁ is negative for one polarisation and positive for another, and that is the widest of several such stretches. But to count as hyperbolic it has to be larger in size than ε₂ in both, and no such range is 0.05 eV wide. Within that stretch it comes nearest at 0.58 eV, where ε is −10 + 68i at 55° from a and 9.9 + 68i at 36° from a.", "These are the figures of the magnetic order that is given, and can change much with that order. The plasma energy and colour can be far off if the moments are false. Correlation, which makes the electrons of a narrow f band heavier, is left out, so the real plasma energies are probably lower. Its magnetic order, with its orbitals, has less symmetry than the structure, and so adds to any difference between polarisations. Domains, or warmth, would average that part out. r²SCAN misplaces the f levels of Pu, so the transitions from or to them are unreliable.", "The order of its spins splits polarisations that the structure makes alike, so its contrast between polarisations and any hyperbolic range may owe something to that order, and aren't given as values.", "The remaining notes are on the crystal's structure and ground state.", "Relaxing the crystal in its magnetic order failed or led to another order, so its structure is not its own minimum."]}, "run_times": {"this_property": ["r²SCAN single point with independent-particle optics (12 atoms, 500 k-points, 118 empty bands, k·p interpolation between the k-points, spin-polarised): 20 min on 32 vCPUs (Intel Xeon)."]}}